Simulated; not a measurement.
{"formula": "Ce2GeNbN5", "space_group": "Cmc2_1", "property": "magnetic ground state among collinear orders", "method": {"name": "r²SCAN", "program": "dft", "known_error": "On compounds of Ce, Yb and the actinides in our tests, it told rightly whether a magnet has a net moment or is an antiferromagnet in 29 of 41, and gave moments to 30 of 43 that have no magnetic order. Its competing phases and elements may have used any of our builds. Put on one zero, their energies agreed within 0.13 meV per atom in nine of ten, but about one magnetic run in fifty ended in another state."}, "notes": ["The moments are spins alone, and a site's is that within a sphere whose radius is about 0.4 of its atom's shortest bond.", "A label such as Ce1 counts that element's sites, in the structure's order.", "r²SCAN leaves the 4f electron of trivalent Ce at the Fermi level, which can make an insulator a metal. A partly filled 4f shell has several states in r²SCAN, and a calculation can end in one that is up to 0.1 eV per atom above the lowest.", "r²SCAN can give a metal moments that are too large, or that the real one lacks, and can choose the wrong order.", "The moment on Ce is the spin alone, without the orbital moment, which opposes the spin and is usually larger."], "caution": "Some of these results are doubtful; see the notes after them.", "values": {"magnetic_order": "antiferromagnetic", "kind_of_order_is_decided_in_this_method": false, "net_moment_μB_per_formula_unit": 0.0, "site_moments_μB": {"Ce1": [0.63, -0.63], "Ce2": [0.6, -0.6]}, "list_of_orders": [{"order": "the ground state's order (spins opposed in none of the Ce1–Ce2 pairs at 3.60 Å, none at 3.80 Å, all at 4.61 Å, none at 4.83 Å and all at 5.62 Å)", "energy_meV_per_magnetic_atom": -0.8}, {"order": "parallel spins", "energy_meV_per_magnetic_atom": 0}, {"order": "spins opposed in half of the Ce1–Ce2 pairs at 3.60 Å, half at 3.80 Å, half at 4.61 Å, half at 4.83 Å and half at 5.62 Å", "energy_meV_per_magnetic_atom": 1.2}, {"order": "spins opposed in none of the Ce1–Ce2 pairs at 3.60 Å, all at 3.80 Å, all at 4.61 Å, none at 4.83 Å and all at 5.62 Å", "energy_meV_per_magnetic_atom": 1.6}, {"order": "spins opposed in all of the Ce1–Ce2 pairs at 3.60 Å, all at 3.80 Å, all at 4.61 Å, all at 4.83 Å and all at 5.62 Å", "energy_meV_per_magnetic_atom": 2.1}]}, "structure": {"cell": {"a": 3.214, "b": 13.874, "c": 10.427}, "sites": [["Ce", "4a", 0, 0.1214, 0], ["Ce", "4a", 0, 0.1345, 0.4415], ["Ge", "4a", 0, 0.4945, 0.243], ["Nb", "4a", 0, 0.2278, 0.7144], ["N", "4a", 0, 0.0569, 0.6771], ["N", "4a", 0, 0.2836, 0.0778], ["N", "4a", 0, 0.2943, 0.3489], ["N", "4a", 0, 0.3692, 0.7079], ["N", "4a", 0, 0.5004, 0.4211]], "relaxed_in": "r²SCAN", "starting_structure": "a calculated one from the Alexandria database"}, "ground_state": {"method": "r²SCAN", "program": "dft", "energy_above_hull_meV_per_atom": 52}, "notes_on_the_results": {"notes": ["By their coarse meshes of k-points, the list's energies can be several meV off.", "The magnetic order is undecided, since the lowest states are too close to rank with confidence. One of them has a net moment of 1.4 μB per formula unit, and the values are for another. Spins are parallel out to 3.80 Å, and opposed in all of the Ce1–Ce2 pairs at 4.61 Å and in none at 4.83 Å. The pairs that N bridges at over 140° are Ce–N–Ce at 4.83 Å (155°), all parallel; and Ce–N–Ce at 5.62 Å (176°), all opposed.", "This is the lowest state found from 17 collinear starts. The list's distances and energies, per Ce, are from rougher runs with fewer k-points, on the structure relaxed from parallel spins. With the two compared states relaxed and with the full k-points, this state lies 0.2 meV per Ce below parallel spins. The list leaves out further states, from +3.4 up."]}}